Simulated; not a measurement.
{"formula": "Y2Ag2Se3S", "space_group": "Cm", "property": "infrared spectrum", "method": {"name": "r²SCAN, from the harmonic vibrations at Γ and the Born charges", "program": "dft", "known_error": "In our tests of r²SCAN on 200 measured infrared and Raman lines of 41 crystals, half of the frequencies were within 1.6% and nine in ten within 7%, soft ones worst, but no intensity was compared with a measurement."}, "notes": ["By symmetry, the optical modes are 12A′ + 9A″, seen in both Raman and infrared spectra.", "Only a few kinds of bond are examined in naming a mode's motion, so it may also stretch others.", "The lines are at their harmonic, transverse frequencies. Stability away from Γ wasn't calculated. Intensities are areas, averaged over directions and for a mole of the formula as it's written. A relative one has the largest as 100. Brackets give the direction of the field that is absorbed. Only the main shares of the kinetic energy are given.", "The remaining notes are on the crystal's structure and ground state.", "r²SCAN puts Cu's and Ag's filled d levels too high, so such a compound's gap is typically 0.6 to 1.1 eV too narrow, and can close."], "caution": "Some of these results are doubtful; see the notes after them.", "values": {"infrared_active_lines": 21, "strongest_line_cm-1": 140, "its_intensity_km_per_mol": 426, "total_intensity_km_per_mol": 2834, "highest_polar_longitudinal_frequency_cm-1": 300, "lines": [{"frequency_cm-1": 36, "symmetry": "A″ (∥ b)", "relative_intensity": 0, "raman_active": true, "kinetic_energy": "Ag 90%"}, {"frequency_cm-1": 61, "symmetry": "A″ (∥ b)", "relative_intensity": 1, "raman_active": true, "kinetic_energy": "Ag 56%, Y 22%, Se 22%"}, {"frequency_cm-1": 63, "symmetry": "A′ (⊥ b)", "relative_intensity": 2, "raman_active": true, "kinetic_energy": "Ag 50%, Y 30%, Se 17%"}, {"frequency_cm-1": 69, "symmetry": "A′ (⊥ b)", "relative_intensity": 0, "raman_active": true, "kinetic_energy": "Ag 56%, Y 24%, Se 18%"}, {"frequency_cm-1": 78, "symmetry": "A′ (⊥ b)", "relative_intensity": 0, "raman_active": true, "kinetic_energy": "Y 50%, Se 27%, Ag 21%"}, {"frequency_cm-1": 81, "symmetry": "A″ (∥ b)", "relative_intensity": 0, "raman_active": true, "kinetic_energy": "Ag 73%, Se 19%"}, {"frequency_cm-1": 85, "symmetry": "A′ (⊥ b)", "relative_intensity": 0, "raman_active": true, "kinetic_energy": "Ag 66%, Y 26%"}, {"frequency_cm-1": 112, "symmetry": "A″ (∥ b)", "relative_intensity": 0, "raman_active": true, "kinetic_energy": "Se 77%", "motion": "stretches Ag–Se"}, {"frequency_cm-1": 140, "symmetry": "A′ (⊥ b)", "relative_intensity": 100, "raman_active": true, "kinetic_energy": "Se 54%, Y 38%"}, {"frequency_cm-1": 141, "symmetry": "A″ (∥ b)", "relative_intensity": 27, "raman_active": true, "kinetic_energy": "Se 62%, Y 32%"}, {"frequency_cm-1": 146, "symmetry": "A′ (⊥ b)", "relative_intensity": 91, "raman_active": true, "kinetic_energy": "Se 62%, Y 19%, Ag 18%", "motion": "stretches Ag–Se"}, {"frequency_cm-1": 150, "symmetry": "A″ (∥ b)", "relative_intensity": 83, "raman_active": true, "kinetic_energy": "Se 73%", "motion": "stretches Ag–Se"}, {"frequency_cm-1": 155, "symmetry": "A′ (⊥ b)", "relative_intensity": 60, "raman_active": true, "kinetic_energy": "Se 50%, Y 45%"}, {"frequency_cm-1": 167, "symmetry": "A′ (⊥ b)", "relative_intensity": 3, "raman_active": true, "kinetic_energy": "Y 70%, Se 21%"}, {"frequency_cm-1": 168, "symmetry": "A″ (∥ b)", "relative_intensity": 18, "raman_active": true, "kinetic_energy": "Se 47%, Y 42%"}, {"frequency_cm-1": 171, "symmetry": "A′ (⊥ b)", "relative_intensity": 11, "raman_active": true, "kinetic_energy": "Se 88%"}, {"frequency_cm-1": 178, "symmetry": "A″ (∥ b)", "relative_intensity": 77, "raman_active": true, "kinetic_energy": "Y 55%, Se 35%"}, {"frequency_cm-1": 189, "symmetry": "A′ (⊥ b)", "relative_intensity": 54, "raman_active": true, "kinetic_energy": "Se 78%, Y 18%"}, {"frequency_cm-1": 208, "symmetry": "A″ (∥ b)", "relative_intensity": 0, "raman_active": true, "kinetic_energy": "S 73%, Se 20%", "motion": "stretches Ag–S"}, {"frequency_cm-1": 218, "symmetry": "A′ (⊥ b)", "relative_intensity": 54, "raman_active": true, "kinetic_energy": "S 82%"}, {"frequency_cm-1": 267, "symmetry": "A′ (⊥ b)", "relative_intensity": 84, "raman_active": true, "kinetic_energy": "S 87%"}]}, "structure": {"cell": {"a": 9.388, "b": 9.634, "c": 4.229, "beta": 90.67}, "sites": [["Ag", "4b", 0, 0.249, 0], ["Y", "2a", 0.2373, 0, 0.7561], ["Y", "2a", 0.7524, 0, 0.2], ["Se", "2a", 0.4467, 0, 0.2575], ["Se", "4b", 0.248, 0.2977, 0.7051], ["S", "2a", 0.0462, 0, 0.2429]], "relaxed_in": "r²SCAN", "starting_structure": "a calculated one from the Open Quantum Materials Database"}, "ground_state": {"method": "r²SCAN", "program": "dft", "energy_above_hull_meV_per_atom": 11, "magnetic_order": "none"}, "notes_on_the_results": {"notes": ["The second strongest line, at 146 cm⁻¹, is 91% as strong as the strongest, so a small error could make them change places.", "The Born charges, as means over directions and each element's atoms, are 1.01 for Ag, 4.29 for Y, −2.61 for Se and −2.79 for S. A line's dipole needn't follow from the mean Born charges, since their principal values run from −3.47 to −1.75 for Se and from −3.68 to −1.97 for S."]}, "run_times": {"this_property": ["r²SCAN DFPT Γ-point phonons, permittivity and Born charges with their ground state (8 atoms, 135 k-points, further k-points of its own for the field's response): 48 s on 16 vCPUs (AMD EPYC)."]}}